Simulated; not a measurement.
{"formula": "La5BiTe4", "space_group": "I4/mmm", "property": "orbital make-up of the electronic states", "method": {"name": "r²SCAN+rVV10, with Löwdin's projections of the states", "program": "our DFT code", "known_error": "In our tests on 61 crystals, our DFT code and VASP agreed within 0.05 eV on a centre and 1 point on a share nine times in ten, but another choice of orbitals often changes a share by 10 to 60% of itself, and typically moves a centre by 0.1 eV, or by 0.3 for an early metal's d and 0.7 for a metal's p."}, "notes": ["Our DFT code projects the states on free atoms' orbitals, made orthogonal by Löwdin's method, and our own script averages over energy, so counts and shares are approximate.", "A shell's centre is the mean energy of the middle 80% of its filled states, over all its element's atoms, and its marks are the means around their 10% and 90% points. Its count includes its share of the bonds, so a formally empty shell has one too.", "Energies are from the Fermi level, and states are counted down to −12 eV, or −17 for La 5d, Bi 6s, Bi 6p, Te 5s and Te 5p. A shell may have gaps between its marks, so its centre is a mean and needn't be a level. Weight in a distant band can pull a mark far out, and the centre too.", "Densities of states are of both spins, and are converged to about 5%, except beside narrow peaks and in dips. Those at the Fermi level are averaged over about 0.1 eV, so beside a steep edge they take in its tail.", "The rest of the states lies in shells that aren't named, such as most elements' outer s, or in no orbital, as between the atoms. Most metals' empty p shells aren't projected on, so their neighbours' counts and shares take in part of that weight.", "The d shell of La is wide enough to take in part of the neighbours' states, so its weight in the filled states and at the Fermi level can be too high.", "The f shell of La is empty in the free atom, so its count is mixed in from other states, and its weight in the filled states and at the Fermi level depends much on the projection.", "These states are calculated without spin–orbit coupling, which would split Bi 6p and Te 5p."], "values": {"filled_shells": {"La 5d": {"electrons_per_atom": 2.2, "centre_eV": null, "lower_mark_eV": null, "upper_mark_eV": -0.3}, "La 4f": {"electrons_per_atom": 0.2, "centre_eV": -1.91, "lower_mark_eV": -4.1, "upper_mark_eV": -0.1}, "Bi 6s": {"electrons_per_atom": 1.5, "centre_eV": -10.94, "lower_mark_eV": -11.2, "upper_mark_eV": -10.7}, "Bi 6p": {"electrons_per_atom": 3.7, "centre_eV": -2.43, "lower_mark_eV": -3.5, "upper_mark_eV": -1.7}, "Te 5s": {"electrons_per_atom": 1.6, "centre_eV": -12.25, "lower_mark_eV": -12.5, "upper_mark_eV": -12.0}, "Te 5p": {"electrons_per_atom": 4.4, "centre_eV": -4.01, "lower_mark_eV": -4.9, "upper_mark_eV": -3.3}}, "states_at_the_fermi_level_per_eV_per_atom": 0.61, "mean_states_per_eV_per_atom_in_ranges_from_the_fermi_level": {"−1.5 to 0 eV": 0.28, "−0.3 to 0 eV": 0.49, "0 to 0.3 eV": 0.7, "0 to 1.5 eV": 2.94}, "shares_at_the_fermi_level_percent": {"La 5d": 70, "La 4f": 17, "Te 5p": 5, "Bi 6p": 2, "the rest": 6}, "states_at_the_fermi_level_per_eV_per_atom_of_its_element": {"La 5d": 0.87, "La 4f": 0.21, "Bi 6s": 0.003, "Bi 6p": 0.094, "Te 5s": 0.004, "Te 5p": 0.071}}, "structure": {"cell": {"a": 4.59, "c": 32.511}, "sites": [["La", "2a", 0, 0, 0], ["La", "4e", 0, 0, 0.2006], ["La", "4e", 0, 0, 0.3998], ["Bi", "2b", 0, 0, 0.5], ["Te", "4e", 0, 0, 0.1005], ["Te", "4e", 0, 0, 0.3]], "relaxed_in": "r²SCAN+rVV10", "starting_structure": "a calculated one from the Alexandria database"}, "ground_state": {"method": "r²SCAN+rVV10", "program": "our DFT code", "energy_above_hull_meV_per_atom": 3, "magnetic_order": "none"}, "notes_on_the_results": {"notes": ["Part of La 5d lies far down, among the s bands, which pull its lower mark down to −8.2 eV, and can pull its centre too, which comes out at −2.94 eV, so neither is given as a value.", "Within 1.5 eV of the Fermi level the density of states, per eV and atom and averaged over about 0.1 eV, is highest (11.50) at the upper end of that range. Within 1.5 eV of the Fermi level it is lowest (0.096) at −1.30 eV."]}, "run_times": {"this_property": ["Our DFT code, r²SCAN+rVV10 single point with density of states (10 atoms, 8×8×8 k-mesh, 15×15×15 k-mesh for the density of states): 67 s on 16 vCPUs (AMD EPYC)."]}}